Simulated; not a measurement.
{"formula": "SbO(SO4)", "space_group": "P-1", "property": "Mössbauer parameters", "of": {"nucleus": "121Sb"}, "method": {"name": "r²SCAN", "program": "dft", "known_error": "In our tests its isomer shifts missed 16 measured ones by 0.5 mm/s on average, and its quadrupole couplings missed 83 measured ones of various elements, three of them Sb's, by 10% in the median."}, "notes": ["The parameters are for atoms at rest. Velocities are for the γ ray of 37.13 keV. The coupling is eQVzz, for the ground level's tabulated quadrupole moment Q of −543 mb (Stone, IAEA, INDC(NDS)-0833, 2021). A site's number counts its element's sites in the structure's order.", "The isomer shift is against InSb, from the density at the nucleus by a straight line that is fitted to the measured shifts of 16 sites. In our tests that line put InSb itself at +0.47 mm/s, and not at zero. How well it ranks similar crystals hasn't been tested.", "Spin–orbit coupling is left out, which can move the gradients at and beside Sb. In our tests it moved some heavy elements' by next to nothing, and Bi's in Bi₂Se₃ by over half.", "The remaining notes are on the crystal's structure and ground state.", "The gap in r²SCAN is typically 20 to 30% too narrow, by our tests."], "values": {"sites": {"Sb1": {"isomer_shift_mm_per_s": 5.44, "quadrupole_coupling_mm_per_s": 18.71, "Vzz_1e21_V_per_m2": -42.7, "asymmetry": 0.12, "Vzz_axis": "towards a neighbouring O"}, "Sb2": {"isomer_shift_mm_per_s": -11.82, "quadrupole_coupling_mm_per_s": 11.95, "Vzz_1e21_V_per_m2": -27.3, "asymmetry": 0.22, "Vzz_axis": "towards a neighbouring O"}}, "mean_isomer_shift_mm_per_s": -3.19}, "structure": {"cell": {"a": 5.172, "b": 5.684, "c": 7.596, "alpha": 67.92, "beta": 70.12, "gamma": 87.89}, "sites": [["Sb", "1a", 0, 0, 0], ["Sb", "1b", 0, 0, 0.5], ["S", "2i", 0.4087, 0.6263, 0.2353], ["O", "2i", 0.0981, 0.9508, 0.758], ["O", "2i", 0.3073, 0.77, 0.0644], ["O", "2i", 0.2821, 0.3309, 0.8555], ["O", "2i", 0.3072, 0.7179, 0.4006], ["O", "2i", 0.3337, 0.3542, 0.3036]], "relaxed_in": "r²SCAN", "starting_structure": "a calculated one from the Alexandria database"}, "ground_state": {"method": "r²SCAN", "program": "dft", "energy_above_hull_meV_per_atom": 64, "magnetic_order": "none"}, "notes_on_the_results": {"notes": ["By Löwdin's projections, Sb1's valence shell holds 1.05 s and 1.67 p electrons, of which the p orbital along the axis of Vzz holds 0.57 electrons, and the two across it 0.55 each on average; Sb2's valence shell holds 1.87 s and 1.40 p electrons, of which the p orbital along the axis of Vzz holds 0.52 electrons, and the two across it 0.44 each on average. These counts move charge from anions to cations, so they compare only between sites with like neighbours, and to about 0.03 electron. In our tests an imbalance of under 0.2 electron followed the gradient poorly. In a few test crystals an s electron was worth about −19 mm/s of shift, and a p electron +1."]}, "run_times": {"this_property": ["r²SCAN single point with electric field gradients (14 atoms, 245 k-points): 8 s on 16 vCPUs (AMD EPYC).", "r²SCAN single point (14 atoms, 245 k-points): 12 s on 16 vCPUs (AMD EPYC).", "Together these used 5.3 vCPU-minutes."]}}